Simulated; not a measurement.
{"formula": "SiCl3F", "space_group": "Pnma", "property": "spin–orbit splittings at the band edges", "method": {"name": "r²SCAN with spin–orbit coupling", "program": "dft", "known_error": "In our tests on 11 semiconductors with no atom heavier than tellurium, r²SCAN's split-off energies were typically 5% under the measured ones (in Carrier and Wei, arXiv:cond-mat/0403409), while its gaps are usually too narrow, and its spin splittings have had only one test against measurement (Sakano et al., arXiv:1205.3005)."}, "notes": ["The bands, and so the gap, were made self-consistent with spin–orbit coupling, with no atom moved.", "The crystal has an inversion, which with time reversal keeps every level twofold, so no band's spins are split.", "Coordinates of k are in the reciprocal axes of the conventional cell.", "The remaining notes are on the crystal's structure and ground state.", "In a crystal of molecules, the gap in r²SCAN+rVV10 was typically 35 to 45% narrower than by G₀W₀ in our tests."], "caution": "The crystal's structure or ground state is in some doubt; see the notes after the results.", "values": {"r²SCAN_gap_without_the_coupling_eV": 6.53, "r²SCAN_gap_with_the_coupling_eV": 6.53, "valence_top_at": "near k = (0, 0, 0.42)", "conduction_bottom_at": "Γ", "valence_spin_splitting_meV": 0, "valence_spin_splitting_coefficient_α_eV_Å": 0, "conduction_spin_splitting_meV": 0, "conduction_spin_splitting_coefficient_α_eV_Å": 0}, "structure": {"cell": {"a": 9.08, "b": 9.224, "c": 6.234}, "sites": [["Si", "4c", 0.0571, 0.25, 0.0998], ["Cl", "4c", 0.1695, 0.25, 0.8218], ["Cl", "8d", 0.1013, 0.0696, 0.2701], ["F", "4c", 0.3873, 0.25, 0.4525]], "relaxed_in": "r²SCAN+rVV10", "starting_structure": "a calculated one, made by putting other elements into a structure from the Materials Project or the Crystallography Open Database and relaxing it with the learned potential PET-OMat"}, "ground_state": {"method": "r²SCAN+rVV10", "program": "dft", "energy_above_hull_meV_per_atom": 17, "magnetic_order": "none"}, "notes_on_the_results": {"notes": ["Without the coupling, neither edge is a threefold level that lies clear of the other bands, so no split-off energy is given.", "The remaining notes are on the crystal's structure and ground state.", "The crystal's relaxation moved far from the starting structure."]}, "run_times": {"this_property": ["r²SCAN single point, 2 runs (20 atoms): 9 s (16 k-points) and 15 s (72 k-points) on 4 vCPUs (Intel Xeon).", "r²SCAN single point with band energies (20 atoms, 16 k-points, bands at 57 k-points): 14 s on 16 vCPUs (Intel Xeon).", "r²SCAN single point with band energies (20 atoms, 16 k-points, bands at 16 k-points): 14 s on 4 vCPUs (Intel Xeon).", "r²SCAN+SOC single point with band energies (20 atoms, 16 k-points, with a search for the band edges over many further k-points): 22 s on 16 vCPUs (Intel Xeon).", "Together these used 12 vCPU-minutes."]}}